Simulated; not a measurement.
{"formula": "Cu3ScSe3", "space_group": "R-3", "property": "elastic stiffness", "method": {"name": "r²SCAN, from the stresses under strains of about 1% with the atoms relaxed, at 0 K", "program": "dft", "known_error": "In our tests of r²SCAN on semiconductors and insulators without moments, the bulk modulus was typically 6% from the measured one (167 crystals), and the shear modulus 4%, mostly too high (57)."}, "notes": ["The constants are the independent ones, in Voigt's notation, with x along a and y in the plane of a and b.", "The first three moduli are a polycrystal's, as Hill's means of Reuss's and Voigt's bounds, and they give the sound speeds and the Debye temperature. The hydrostatic bulk modulus is a single crystal's, in the limit of zero pressure. The minimum conductivity is Cahill's estimate of what vibrations alone would carry in the same solid fully disordered, at high temperature, and isn't the crystal's.", "An elastically stable crystal can still have unstable vibrations.", "The remaining notes are on the crystal's structure and ground state.", "r²SCAN puts Cu's and Ag's filled d levels too high, so such a compound's gap is typically 0.6 to 1.1 eV too narrow, and can close."], "structure": {"cell": {"a": 6.813, "c": 19.297}, "sites": [["Cu", "18f", -0.0006, 0.3474, 0.1278], ["Sc", "6c", 0, 0, 0.3333], ["Se", "18f", 0.0011, 0.3297, 0.9221]], "relaxed_in": "r²SCAN", "starting_structure": "a calculated one from the Materials Project"}, "values": {"bulk_modulus_GPa": 70.7, "shear_modulus_GPa": 33.1, "young_modulus_GPa": 86.0, "poisson_ratio": 0.3, "elastically_stable": true, "elastic_constants_GPa": {"C11": 118, "C12": 49.1, "C13": 42.6, "C33": 132, "C44": 28.6, "C14": 1.9, "C15": -5.4}, "density_g_per_cm3": 6.07, "hydrostatic_bulk_modulus_GPa": 70.7, "bulk_modulus_bounds_GPa": [70.7, 70.7], "shear_modulus_bounds_GPa": [32.3, 34.0], "universal_anisotropy_index": 0.26, "bulk_over_shear_modulus": 2.14, "young_moduli_along_x_y_z_GPa": [90.6, 90.6, 110], "linear_compressibilities_along_x_y_z_per_TPa": [4.83, 4.83, 4.47], "longitudinal_sound_speed_km_per_s": 4.35, "transverse_sound_speed_km_per_s": 2.34, "mean_sound_speed_km_per_s": 2.61, "debye_temperature_K": 294, "minimum_lattice_thermal_conductivity_W_per_m_K": 0.72}, "measured": ["Measured on Cu3ScSe3 (trigonal, Cu2Gd2/3Se2 type): density 6.34 g/cm³ (X-ray).", "Measured on Cu3ScSe3 (trigonal, P-3): density 6.5 g/cm³ (X-ray)."], "ground_state": {"method": "r²SCAN", "program": "dft", "energy_above_hull_meV_per_atom": 24, "magnetic_order": "none"}, "run_times": {"this_property": ["r²SCAN relaxation in a fixed cell for the elastic constants, 3 runs (14 atoms, 81 k-points, 4 steps): 17 to 39 s each on 16 vCPUs, summing to 92 s.", "r²SCAN relaxation in a fixed cell for the elastic constants, 2 runs (14 atoms, 81 k-points): 12 s (2 steps) and 72 s (4 steps) on 4 vCPUs.", "Together these used 30 vCPU-minutes."]}}